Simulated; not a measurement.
{"molecule": "HfCl(NH2)", "what": "The cross section and rate for the ionisation of amidochlorohafnium by electrons, with its polarisability, in the gas", "formula": "H2ClHfN", "ligands": {"NH2": "amido"}, "about": "Each species is calculated as one molecule in vacuum, in its lowest form found. Molecules are chosen to fill series, and some have never been made.", "series": ["The ions of MCl(NH2), in the gas", "The ions of Hf(NH2)X, in the gas", "The ions of HfClX, in the gas", "The ions of HfClₙ(NH2), in the gas", "The ions of HfCl₂₋ₙ(NH2)ₙ, in the gas", "The ions of HfCl(NH2)ₙ, in the gas"], "method": {"structure": "The lowest form found of the neutral, a singlet, from starts that the learned potential OrbMol-v2 proposed. It was relaxed in ωB97X-D3(BJ), in PySCF.", "cross_section": "The binary-encounter-Bethe (BEB) model of Kim and Rudd (Phys. Rev. A 50, 3954), a formula with no fitted constant, on the binding and kinetic energies of Hartree–Fock orbitals from PySCF 2.15.1. Those are in def2-TZVP. The level with the largest share (100%) of the orbital that ωB97X-D3(BJ)'s ion lacks is moved to ωB97M-V's vertical ionisation energy, as is any that lies above that, and the others keep Hartree–Fock's energies, which are often too deep. The rates depend strongly on those levels, so they're rougher than the peak. It's the total over all the ions that a collision gives, but leaves out excitation followed by autoionisation. Orbitals of like energies are listed together. Atoms beyond Ne have that basis uncontracted, and SBKJC core potentials, after Huo and Kim (Chem. Phys. Lett. 319, 576). Ionisation from those cores is left out.", "on_G₀W₀'s_levels": "The same sum, on ωB97X-D3(BJ)'s orbitals in that basis, with their binding energies from PySCF's G₀W₀ (density-fitted, by analytic continuation), and with no level moved. Each estimates a band of the photoelectron spectrum, without spin–orbit coupling, though beyond about 20 eV a real band often breaks up into satellites. Levels that DFT puts deeper than 40 eV only keep DFT's energies, and are marked so. A level's make-up is Löwdin's, in the free atoms' orbitals.", "dipole_and_polarisability": "ωB97M-V without its VV10 term, in PySCF, with all electrons in x2c-TZVPPall and diffuse functions. The polarisability is the electronic part alone, from the dipole in small static fields."}, "checks_against_measurements": ["On 1 measured peak cross section of a transition metal's compound, BEB on Hartree–Fock's levels is off by 0.30 Å² (2.0%), but that is too few to judge. BEB on G₀W₀'s levels is off by 9.7%.", "The rates, and the cross sections away from the peak, aren't checked.", "On 23 measured first photoelectron bands of transition metals' compounds (mostly closed shells), G₀W₀ is off by a mean of 0.25 eV (2.6%) and at most 0.7 eV, which passes the limit of 5% that was set beforehand. Their deeper levels aren't checked.", "On 16 measured polarisabilities (of hydrides, halides, three metallocenes and OsO4), ωB97M-V is off by a mean of 0.31 Å³ (3.6%), which passes the limit of 6% that was set beforehand, as do its trends. It had no case like this one, so this counts as unchecked."], "vertical_ionisation_energy_eV": {"ωB97M-V": 7.39, "PBE0-D3(BJ)": 7.2, "r²SCAN-D4": 7.24, "B2GP-PLYP-D3(BJ)": 7.24, "CCSD(T)": 7.42}, "Hartree–Fock_orbitals_[binding_eV,kinetic_eV,electrons]": [[7.0, 16.7, 2, "moved to the ionisation energy"], [11.4, 36.9, 2], [12.6, 22.6, 4], [13.4, 28.1, 2], [15.5, 39.3, 2], [17.9, 34.9, 2], [28.7, 16.6, 2], [30.4, 49.6, 2], [45.9, 43.5, 6], [82.7, 33.3, 2], [423.1, 601.9, 2]], "BEB_cross_section_Å²": {"8 eV": 0.242, "10 eV": 1.04, "12 eV": 1.76, "15 eV": 3.31, "20 eV": 5.79, "30 eV": 8.67, "50 eV": 10.6, "70 eV": 10.8, "100 eV": 10.2, "200 eV": 7.84, "500 eV": 4.52, "1000 eV": 2.72}, "its_peak": {"eV": 64, "Å²": 10.8}, "BEB_rate_coefficient_for_Maxwellian_electrons_m³_per_s": {"kT = 2 eV": {"value": 1.1e-15, "with_the_methods'_highest_and_lowest_ionisation_energies": [1.1e-15, 1.2e-15]}, "kT = 3 eV": {"value": 5.5e-15, "with_the_methods'_highest_and_lowest_ionisation_energies": [5.4e-15, 6e-15]}, "kT = 5 eV": {"value": 2.5e-14, "with_the_methods'_highest_and_lowest_ionisation_energies": [2.4e-14, 2.6e-14]}, "kT = 10 eV": {"value": 9.7e-14, "with_the_methods'_highest_and_lowest_ionisation_energies": [9.6e-14, 1e-13]}}, "on_G₀W₀'s_levels": {"G₀W₀_levels_[binding_eV,kinetic_eV,electrons,make-up]": [[7.1, 18.0, 2, "61% Hf 6s, 33% Hf 5d"], [10.5, 37.8, 2, "83% N 2p"], [11.8, 23.4, 4, "88% Cl 3p"], [12.5, 28.9, 2, "76% Cl 3p"], [14.1, 39.0, 2, "58% N 2p"], [16.8, 35.6, 2, "64% N 2p, 30% H 1s"], [24.2, 16.8, 2, "88% Cl 3s"], [26.4, 50.1, 2, "59% N 2s, 28% H 1s"], [41.8, 43.5, 6, "98% Hf 5p", "DFT's"], [74.2, 33.7, 2, "99% Hf 5s", "DFT's"], [391.9, 601.4, 2, "100% N 1s", "DFT's"]], "BEB_cross_section_Å²": {"8 eV": 0.404, "10 eV": 1.25, "12 eV": 2.12, "15 eV": 4.06, "20 eV": 6.79, "30 eV": 9.92, "50 eV": 11.9, "70 eV": 12.0, "100 eV": 11.3, "200 eV": 8.66, "500 eV": 4.95, "1000 eV": 2.97}, "its_peak": {"eV": 62, "Å²": 12.1}, "BEB_rate_coefficient_for_Maxwellian_electrons_m³_per_s": {"kT = 2 eV": 1.4e-15, "kT = 3 eV": 6.8e-15, "kT = 5 eV": 2.9e-14, "kT = 10 eV": 1.1e-13}, "agreement": "Its first level, at 7.06 eV, is 4% below ωB97M-V's vertical ionisation energy without its spin–orbit shift. Its peak is 12% above that on Hartree–Fock's levels, and its rate at kT = 3 eV is 23% above theirs."}, "in_ωB97M-V": {"dipole_moment_D": 2.82, "mean_polarisability_Å³": 13.5}, "atoms_in_ωB97X-D3(BJ)_Å": "Hf 0.000 0.000 0.000; Cl -0.337 -1.286 -1.923; N -1.052 1.011 1.360; H -2.031 1.199 1.519; H -0.514 1.467 2.097", "run_times": ["ωB97X-D3(BJ) relaxations of a neutral species, with its vibrations, and its single points in four functionals and with spin–orbit coupling, and its ions at that structure, its Hartree–Fock orbitals and its dipole in small fields, in PySCF (5 atoms): 793 s on 4 vCPUs (AMD EPYC).", "a repeat of a neutral's Hartree–Fock orbitals, in PySCF (5 atoms): 11 s on 16 vCPUs (Intel Xeon).", "ωB97X-D3(BJ) single points of a neutral and its cation, with the neutral's Hartree–Fock orbitals and G0W0 levels, in PySCF (5 atoms): 64 s on 4 vCPUs (AMD EPYC)."]}